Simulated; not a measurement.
{"formula": "Ga3AlSb4", "space_group": "P-43m", "property": "a calculation that gave no result", "of": {"calculation": "a search for hops corrected by DFT", "settings": {"ion": "Sb", "by": "interstitial", "charge": 0, "directions": 1}}, "method": {"name": "a search for hops corrected by DFT, for the crystal as relaxed in r²SCAN+rVV10", "program": "UPET 0.3.1, and the DFT code"}, "notes": ["The remaining notes are on the crystal's structure and ground state.", "Without spin–orbit coupling, a narrow gap in r²SCAN+rVV10 of a compound of Sb, Te, Hg or Tl can be too wide as well as too narrow.", "With spin–orbit coupling a gap in r²SCAN+rVV10 is usually too narrow, so it needn't be nearer the real one than the gap without."], "structure": {"cell": {"a": 6.119}, "sites": [["Ga", "3c", 0, 0.5, 0.5], ["Al", "1a", 0, 0, 0], ["Sb", "4e", 0.2507, 0.2507, 0.2507]], "relaxed_in": "r²SCAN+rVV10", "starting_structure": "an ordered model of a disordered alloy, made by putting other elements into a structure from the Materials Project or the Crystallography Open Database and relaxing it with the learned potential PET-OMat"}, "ground_state": {"method": "r²SCAN+rVV10", "program": "dft", "energy_above_hull_meV_per_atom": 2, "magnetic_order": "none"}, "notes_on_the_results": {"notes": ["No barrier is given for interstitial Sb in a neutral cell, since DFT didn't settle the saddle in 10 steps from the learned potential's structure. The search ran in the learned potential PET-MAD, in a supercell of 64 atoms that repeats every 12.2 Å, with the crystal's lattice held. The supercell is neutral, but its interstitial may pass charge to the crystal's bands, and a real one may be charged. As the potential relaxes it, without DFT, the interstitial can rest in several forms. Form A is a pair of Sb atoms 2.76 Å apart that share one Sb site. Form B, which is 0.30 eV higher, is a pair of Sb atoms 2.75 Å apart that share one Sb site. Form C, which is 0.37 eV higher, is at (0.25, 0.25, 0.75), with 1 Al at 2.80 Å and 3 Ga at 2.85 Å. Form D, which is 0.51 eV higher, is at (0.00, 0.00, 0.50), with 4 Sb at 2.88 Å, 2 Al at 3.09 Å and 4 Ga at 3.12 to 3.15 Å. Energies are counted from the interstitial's lowest form, and the potential's values, with the same correction for the cell's size, are in brackets. Those, and the lengths of the hops, come from structures that the potential relaxed and DFT didn't. The interstitial's hop calculated in r²SCAN+rVV10 is one from form A to form A, in which 3 atoms move together, by 1.56, 1.51 and 1.51 Å, with its saddle at 0.34 eV (0.54). DFT's steps broke off before they had settled the saddle at 0.34 eV, so that energy is only the last step's, and is no result. For the lowest interstitial, DFT's energy is that of a structure which the potential relaxed and DFT didn't. The potential's own energies, on structures that it relaxed and DFT didn't, give 0.54 eV. Taken as they stand, DFT's give a path along ⟨110⟩ at 0.34 eV, which includes 0.00 eV for the cell's size, from structures that the potential relaxed and DFT didn't. That figure comes from a run that broke down, so it is no result. For such a defect a potential can be much farther from DFT than for a simple ion in a salt. In the supercell the potential has 0.55 eV for the saddle that limits its own easiest path, and on the same structures, with no atom moved, a second potential, PET-OMat, has 0.47 eV."]}, "run_times": {"this_calculation": ["The learned potential PET-MAD, relaxations and nudged elastic bands for an interstitial's hops (65 atoms, at least 9 paths, minima and saddles relaxed again with 257 atoms): 11 min on 16 vCPUs (AMD EPYC).", "The learned potential PET-MAD, finite-difference Hessian to precondition DFT's steps, 2 runs (65 atoms): 59 s each on 4 vCPUs (AMD EPYC).", "r²SCAN+rVV10 single point, 12 runs (65 atoms, 4 k-points, spin-polarised): 25 s to 1.8 min each on 16 vCPUs, summing to 8.7 min.", "Together these used 5.5 vCPU-hours."]}}